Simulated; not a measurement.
{"formula": "Sr2Cu4AuGe3", "space_group": "P-4m2", "property": "Bader charges", "method": {"name": "r²SCAN, with Bader's analysis of the density", "program": "our DFT code", "known_error": "In our tests on over 100 crystals, our DFT code's and VASP's mean charges of an element differed by 0.01 e in the median, and by about 0.3 e at most, in perchlorates, where our DFT code's match a calculation with all the electrons."}, "notes": ["Sites are numbered by element in the order of the structure's list, and are given only where an element's atoms differ by 0.05 e or more.", "A Bader charge is not an oxidation state: in a salt it's usually smaller, and in an alloy it also counts how the atoms share the space.", "Our own script averages the atoms' charges, and gives any maximum of the density on a bond between two like atoms of a non-metal or metalloid to those atoms.", "Electrons between the atoms, as in an electride, count as an atom's unless the density has a maximum there.", "The values leave out spin–orbit coupling."], "structure": {"cell": {"a": 4.31, "c": 10.086}, "sites": [["Sr", "2g", 0, 0.5, 0.2454], ["Cu", "1a", 0, 0, 0], ["Cu", "1b", 0.5, 0.5, 0], ["Cu", "2g", 0, 0.5, 0.6352], ["Au", "1c", 0.5, 0.5, 0.5], ["Ge", "1d", 0, 0, 0.5], ["Ge", "2g", 0, 0.5, 0.877]], "relaxed_in": "r²SCAN", "starting_structure": "a calculated one from the Alexandria database"}, "values": {"mean_charges_e": {"Sr": 1.4, "Cu": -0.16, "Au": -0.71, "Ge": -0.48}, "charges_of_unlike_sites_e": {"Ge1": -0.28, "Ge2": -0.57}, "mean_basin_volumes_Å3": {"Sr": 17.9, "Cu": 15.8, "Au": 23.6, "Ge": 21.6}}, "ground_state": {"method": "r²SCAN", "program": "our DFT code", "energy_above_hull_meV_per_atom": 74, "magnetic_order": "none"}, "run_times": {"this_property": ["Our DFT code, r²SCAN single point with Bader charges (10 atoms, 486 k-points): 61 s on 4 vCPUs (Intel Xeon)."]}}